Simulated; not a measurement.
{"formula": "CuInAl", "space_group": "P4/nmm", "property": "optical response and colour of a metal", "method": {"name": "r²SCAN", "program": "dft", "known_error": "In our tests on 21 metals, its reflectance near 633 nm missed the measured one by 4 percentage points in the median, but by 19 to 28 in copper, TiN and AuAl₂, and in an earlier test by 38 in VN."}, "notes": ["The spectrum is that of independent particles, without local fields or spin–orbit coupling. The free electrons' damping isn't calculated, but taken as 0.1 eV. The transitions between bands are smeared by 0.1 eV, and their lifetimes, which would smooth peaks and dips, are left out.", "A reflectance is a flat surface's at normal incidence, and the colour is that of its mirror reflection in daylight. They and ε are means over polarisations. The film is free-standing and has that mean ε, and the sunlight is AM1.5G. The sphere is far smaller than the wavelength, and a value for a range is a mean over photon energy. The dip is the lowest clear local minimum from 390 to 750 nm, and its place is only rough.", "r²SCAN puts the filled d bands of Cu too high, so any transitions from them begin too low, in a true metal by some tenths of an eV.", "The lowest plasmon is taken as the first energy at which ε₁ rises through zero with an ε₂ under 2, or under 5 if that zero is sharp. The strongest peak of energy loss can lie far higher. Over 8 eV ε₁ often grazes zero, so the plasmon can be many eV wide, and another zero could have counted. Its energy hasn't been tested against measurement."], "values": {"unscreened_plasma_energy_of_free_electrons_eV": 7.67, "least_unscreened_plasma_energy_over_polarisations_eV": 7.17, "polarisation_of_plasmon_and_onset": "none, as they are those of the mean ε", "lowest_plasmon_eV": 13.32, "interband_onset_eV": null, "reflectance_percent": {"450 nm": 76, "550 nm": 61, "633 nm": 48, "650 nm": 47}, "permittivity_at_633_nm": {"ε1": 5.0, "ε2": 17}, "dip_in_reflectance": {"wavelength_nm": 650, "reflectance_percent": 47}, "interband_ε2": {"0.5 eV": 70, "0.75 eV": 33, "1 eV": 17, "1.25 eV": 12, "1.5 eV": 11, "2 eV": 18, "3 eV": 13, "5 eV": 4.3}, "colour_CIELAB": {"L*": 82, "a*": -5, "b*": -13, "C*": 14}, "sunlight_absorbed_by_an_opaque_piece_percent": 27, "daylight_through_a_10_nm_film_percent": 14, "width_of_hyperbolic_range_eV": 0.0, "absorption_of_a_small_sphere_in_water_um2_per_um3": {"400 to 700 nm": 8.7, "700 to 1350 nm": 5.2}, "mean_interband_ε2_from_800_to_2500_nm": 25}, "structure": {"origin_choice": 2, "cell": {"a": 4.254, "c": 6.009}, "sites": [["Cu", "2c", 0.25, 0.25, 0.2794], ["In", "2a", 0.75, 0.25, 0], ["Al", "2b", 0.75, 0.25, 0.5]], "relaxed_in": "r²SCAN", "starting_structure": "a calculated one from the Open Quantum Materials Database"}, "ground_state": {"method": "r²SCAN", "program": "dft", "energy_above_hull_meV_per_atom": 61, "magnetic_order": "none"}, "notes_on_the_results": {"notes": ["The free electrons' plasma energy is 7.67 eV (7.9 across c and 7.2 along c). The mean ε₁ first rises through zero at 1.84 eV, but with an ε₂ of 14 that is too damped to count as a plasmon. The lowest zero that is sharp, or has little loss, is the plasmon at 13.32 eV.", "Up to 8 eV, the mean ε₂ of the transitions between bands has a local peak of 40 at 2.4 eV. It is already over 1 at 0.3 eV, the lowest energy that is looked at, so no onset is given. A clear window, in which it stays under 1 just above the plasmon, is looked for only where the plasmon lies under 5 eV.", "Between 0.5 and 5 eV, a small sphere of it in water absorbs with its most prominent peak at 1.76 eV, where its cross-section for each volume is 14 μm² per μm³ and ε is −2.6 + 13i for the polarisation that absorbs most. By 5 eV that cross-section has risen further, to 99. The sphere's plasmon needs ε₁ near −3.5 and a small ε₂."]}, "run_times": {"this_property": ["r²SCAN single point with independent-particle optics (6 atoms, 490 k-points, 245-point k-mesh for the optics, 70 bands, k·p interpolation between the k-points): 40 s on 4 vCPUs (Intel Xeon)."]}}